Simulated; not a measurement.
{"material": "Fm-3m Ni(110) on I4/mmm Pt₂Si(101)", "family": "joints between two conductors", "design": {"substrate": "Pt2Si", "film": "Ni", "fit": 1}, "method": "One abrupt interface between two stoichiometric slabs in vacuum, at 0 K, with the film strained to the substrate. Indices are on the axes of each space group's standard setting. Each crystal was relaxed beforehand in r²SCAN+rVV10 in VASP. The learned potential PET-MAD ranked its faces and endings, and with D3 chose the arrangement, and but for magnetic metals and some other magnets set the film's thinning and inner displacements and each slab's far face, which DFT holds as they are. r²SCAN+rVV10 in our DFT code (PAW, 480 eV, dipole correction) relaxed up to 6 Å on each side of the interface, and the same atoms of each slab alone, for up to three pairs of endings. The values are those of the pair with the highest work of separation less the cost of its two cuts, which is the potential's less what the bare slabs gain in DFT.", "check_against_measurements": {"summary": "The works were compared with published values for 30 pairs. The 6 pairs of solid elements, whose values rest on estimated surface energies, were 0.27 J/m² off (root mean square), but the 24 of a metal on a carbide, nitride or boride, mostly measured as liquid drops and then raised by 28% (the median by which the solid metals' calculated surface energies exceed their liquids' measured surface tensions), were 1.3 J/m² too high on average, and their differences hardly beat predicting none (1.15 against 1.26 J/m²). The work functions of 41 faces, nearly all of elements, were 0.31 eV off, and 0.11 eV too low on average. Works between other compounds, and the distance, are unchecked. About a fifth of the library was added after this comparison: most of its magnets, ordered alloys and semimetals, every crystal of over 24 atoms, and those with Pr, Nd or a noble gas.", "properties": {"work of separation": {"bar": "missed, with an error in a change of 1.18 J/m², against a bar of 0.45 and 1.44 for predicting no change", "least_change_taken_as_resolved": "1.45 J/m²"}, "contact potential": {"bar": "missed, with an error in a change of 0.41 eV, against a bar of 0.30 and 0.82 for predicting no change", "least_change_taken_as_resolved": "0.45 eV"}}}, "warnings": ["Nothing tests how far the two crystals would react in time, or whether this interface could be grown. Other faces, endings or oxygen contents can give very different values."], "substrate": {"formula": "Pt2Si", "space_group": "I4/mmm", "lattice_lengths_A": [3.938, 3.938, 5.954], "face": "(101)", "cells_in_the_ending": 1, "outer_planes_before_relaxing": "Pt, Si at 0.8 Å, Pt at 1.6 Å", "on_the_relaxed_bare_face": "each element's outermost atom lies at a depth of 0.0 Å for Pt and 0.5 Å for Si", "bare_work_function_eV": 5.06}, "film": {"formula": "Ni", "space_group": "Fm-3m", "lattice_lengths_A": [3.469, 3.469, 3.469], "face": "(110)", "cells_in_the_ending": 1, "outer_planes_before_relaxing": "Ni, Ni at 1.2 Å, Ni at 2.5 Å", "note": "The lattice lengths are the unstrained crystal's, and the bare levels the strained film's.", "bare_work_function_eV": 4.32}, "fit": "5 cells of Ni(110) on 3 of Pt₂Si(101), with [1-12] along [11-1], in 42.2 Å² and 86 atoms; the film is strained by +3.5% and −4.3% in the plane and +0.4% along its normal", "values": {"work_of_separation_J_per_m2": 3.8, "shortest_distance_across_A": 2.34, "contact_potential_eV": -0.74}, "standard_errors": {}, "definitions": {"work_of_separation_J_per_m2": "The energy to part the interface into two relaxed slabs, with the film still strained.", "shortest_distance_across_A": "The shortest distance between an atom of the substrate and one of the film.", "contact_potential_eV": "The film's work function less the substrate's, on the bare faces that join."}, "search": ["the learned potential PET-MAD, with D3's dispersion, relaxed 32 placings, and has a work of separation of 4.39 J/m² for this one", "Pt₂Si ends, before relaxing and in one cell of its face, in Pt, Si at 0.8 Å, Pt at 1.6 Å", "in the search, ferromagnetic Ni kept its bulk's structure throughout"], "other_endings": [], "bonding": "shortest distance across 2.34 Å (Ni–Si, the film's atom first); contacts within 1.17 times their covalent radii and 0.7 Å of both atoms' shortest: Ni–Si 9.5 per nm² at 2.34–2.48 Å, Ni–Pt 33.2 per nm² at 2.46–3.00 Å", "structure": {"cell_A": [[-1.969, 3.569, 0.0], [-9.845, -3.569, 0.0], [0.0, 0.0, 38.4]], "symbols": "Pt Si Pt Pt Si Pt Pt Si Pt Pt Si Pt Pt Si Pt Pt Si Pt Pt Si Pt Pt Si Pt Pt Si Pt Pt Si Pt Pt Si Pt Pt Si Pt Ni Ni Ni Ni Ni Ni Ni Ni Ni Ni Ni Ni Ni Ni Ni Ni Ni Ni Ni Ni Ni Ni Ni Ni Ni Ni Ni Ni Ni Ni Ni Ni Ni Ni Ni Ni Ni Ni Ni Ni Ni Ni Ni Ni Ni Ni Ni Ni Ni Ni", "substrate_atoms": 36, "positions_from_the_learned_potential_A": [[-5.91, 1.59, 7.35], [-3.94, 0.38, 7.83], [-3.94, 2.79, 8.79], [-3.94, 0.42, 10.37], [-3.94, 2.77, 11.2], [-5.91, 1.55, 12.0], [-3.94, 2.64, 13.65], [-5.88, 1.42, 14.47], [-3.94, 0.17, 15.31], [-5.85, 1.37, 16.91], [-7.82, 0.15, 17.73], [-3.88, 2.68, 18.46], [-1.97, 1.59, 7.35], [-9.85, -3.19, 7.83], [-9.85, -0.78, 8.79], [-9.85, -3.15, 10.37], [-9.85, -0.8, 11.2], [-1.97, 1.55, 12.0], [-9.84, -0.93, 13.65], [-1.99, 1.42, 14.46], [-9.86, -3.36, 15.27], [-2.02, 1.43, 16.85], [-3.96, 0.23, 17.96], [-9.83, -0.93, 18.28], [-7.88, -1.98, 7.35], [-7.88, 0.38, 7.83], [-5.91, -0.78, 8.79], [-7.88, 0.42, 10.37], [-5.91, -0.8, 11.2], [-7.88, -2.02, 12.0], [-5.91, -0.93, 13.65], [-7.88, -2.15, 14.42], [-7.86, 0.23, 15.25], [-7.87, -2.15, 16.79], [-9.85, -3.25, 17.77], [-5.92, -1.15, 18.44], [-3.83, 2.82, 31.05], [-11.51, -0.39, 29.82], [-3.83, 2.82, 28.58], [-2.84, 1.04, 27.35], [-3.83, 2.82, 26.12], [-11.51, -0.39, 24.89], [-3.83, 2.82, 23.66], [-11.51, -0.39, 22.43], [-3.83, 2.82, 21.2], [-11.51, -0.39, 19.96], [-5.01, 0.68, 31.05], [-2.84, 1.04, 29.82], [-5.01, 0.68, 28.58], [-4.02, -1.1, 27.35], [-5.01, 0.68, 26.12], [-2.84, 1.04, 24.89], [-5.01, 0.68, 23.66], [-2.84, 1.04, 22.43], [-5.01, 0.68, 21.2], [-2.84, 1.04, 19.96], [-6.19, -1.46, 31.05], [-4.02, -1.1, 29.82], [-6.19, -1.46, 28.58], [-7.17, 0.32, 27.35], [-6.19, -1.46, 26.12], [-4.02, -1.1, 24.89], [-6.19, -1.46, 23.66], [-4.02, -1.1, 22.43], [-6.19, -1.46, 21.2], [-4.02, -1.1, 19.96], [-9.34, -0.03, 31.05], [-7.17, 0.32, 29.82], [-9.34, -0.03, 28.58], [-8.36, -1.82, 27.35], [-9.34, -0.03, 26.12], [-7.17, 0.32, 24.89], [-9.34, -0.03, 23.66], [-7.17, 0.32, 22.43], [-9.34, -0.03, 21.2], [-7.17, 0.32, 19.96], [-10.52, -2.18, 31.05], [-8.36, -1.82, 29.82], [-10.52, -2.18, 28.58], [-11.51, -0.39, 27.35], [-10.52, -2.18, 26.12], [-8.36, -1.82, 24.89], [-10.52, -2.18, 23.66], [-8.36, -1.82, 22.43], [-10.52, -2.18, 21.2], [-8.36, -1.82, 19.96]], "relaxed_positions_A": [[-5.91, 1.59, 7.35], [-3.94, 0.38, 7.83], [-3.94, 2.79, 8.79], [-3.94, 0.42, 10.37], [-3.94, 2.77, 11.2], [-5.91, 1.55, 12.0], [-3.94, 2.64, 13.65], [-5.88, 1.42, 14.48], [-3.94, 0.18, 15.32], [-5.87, 1.37, 16.92], [-7.85, 0.17, 17.72], [-3.88, 2.65, 18.46], [-1.97, 1.59, 7.35], [-9.85, -3.19, 7.83], [-9.85, -0.78, 8.79], [-9.85, -3.15, 10.37], [-9.85, -0.8, 11.2], [-1.97, 1.55, 12.0], [-9.84, -0.93, 13.65], [-1.99, 1.42, 14.45], [-9.86, -3.35, 15.26], [-2.0, 1.44, 16.87], [-3.96, 0.22, 17.91], [-9.84, -0.92, 18.42], [-7.88, -1.98, 7.35], [-7.88, 0.38, 7.83], [-5.91, -0.78, 8.79], [-7.88, 0.42, 10.37], [-5.91, -0.8, 11.2], [-7.88, -2.02, 12.0], [-5.91, -0.93, 13.65], [-7.88, -2.14, 14.43], [-7.86, 0.23, 15.26], [-7.88, -2.15, 16.84], [-9.85, -3.25, 17.74], [-5.92, -1.12, 18.47], [-3.83, 2.82, 31.04], [-11.5, -0.39, 29.81], [-3.83, 2.82, 28.58], [-2.84, 1.03, 27.35], [-3.83, 2.82, 26.12], [-11.5, -0.39, 24.89], [-3.82, 2.82, 23.66], [-11.51, -0.38, 22.42], [-3.83, 2.8, 21.22], [-11.67, -0.36, 19.98], [-5.01, 0.68, 31.04], [-2.84, 1.03, 29.81], [-5.01, 0.68, 28.58], [-4.02, -1.11, 27.35], [-5.01, 0.68, 26.12], [-2.84, 1.04, 24.89], [-5.01, 0.68, 23.67], [-2.83, 1.03, 22.43], [-5.02, 0.68, 21.21], [-2.84, 0.99, 19.99], [-6.19, -1.47, 31.04], [-4.02, -1.11, 29.81], [-6.19, -1.47, 28.58], [-7.17, 0.32, 27.35], [-6.19, -1.47, 26.12], [-4.02, -1.1, 24.89], [-6.2, -1.46, 23.66], [-4.03, -1.11, 22.44], [-6.18, -1.42, 21.21], [-3.99, -1.09, 20.02], [-9.34, -0.04, 31.04], [-7.17, 0.32, 29.81], [-9.34, -0.04, 28.58], [-8.35, -1.82, 27.35], [-9.34, -0.04, 26.12], [-7.18, 0.32, 24.89], [-9.33, -0.05, 23.65], [-7.19, 0.33, 22.43], [-9.34, -0.11, 21.16], [-7.26, 0.39, 19.98], [-10.52, -2.18, 31.04], [-8.35, -1.82, 29.81], [-10.52, -2.18, 28.58], [-11.5, -0.39, 27.35], [-10.52, -2.18, 26.12], [-8.35, -1.82, 24.87], [-10.52, -2.17, 23.65], [-8.33, -1.85, 22.39], [-10.53, -2.14, 21.17], [-8.17, -1.92, 19.93]], "largest_force_eV_per_A": 0.077}, "run_times": ["structure search with the learned potential PET-MAD and D3 (86 atoms): 139 s on 16 vCPUs (AMD EPYC).", "r²SCAN+rVV10 relaxation of a slab in our DFT code, 3 runs (36 to 86 atoms): 38 to 1,113 s each on 16 vCPUs (AMD EPYC).", "r²SCAN+rVV10 single point of a slab in our DFT code (86 atoms): 573 s on 60 vCPUs (Intel Xeon).", "r²SCAN+rVV10 single point of a slab in our DFT code, 2 runs (36 to 50 atoms): 55 to 199 s each on 16 vCPUs (AMD EPYC, Intel Xeon).", "r²SCAN+rVV10 single point of a slab in our DFT code, with no result as it stopped with an error, 2 runs: 1,027 to 1,106 s each on 16 vCPUs (AMD EPYC)."]}